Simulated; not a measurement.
{"formula": "Y2Ni4CuSb3", "space_group": "P-4m2", "property": "optical response and colour of a metal", "method": {"name": "r²SCAN", "program": "dft", "known_error": "In our tests on 21 metals, its reflectance near 633 nm missed the measured one by 4 percentage points in the median, but by 19 to 28 in copper, TiN and AuAl₂, and in an earlier test by 38 in VN."}, "notes": ["The spectrum is that of independent particles, without local fields or spin–orbit coupling. The free electrons' damping isn't calculated, but taken as 0.1 eV. The transitions between bands are smeared by 0.1 eV, and their lifetimes, which would smooth peaks and dips, are left out.", "A reflectance is a flat surface's at normal incidence, and the colour is that of its mirror reflection in daylight. They and ε are means over polarisations. The film is free-standing and has that mean ε, and the sunlight is AM1.5G. The sphere is far smaller than the wavelength, and a value for a range is a mean over photon energy.", "The lowest plasmon is taken as the first energy at which ε₁ rises through zero with an ε₂ under 2, or under 5 if that zero is sharp. The strongest peak of energy loss can lie far higher. Over 8 eV ε₁ often grazes zero, so the plasmon can be many eV wide, and another zero could have counted. Its energy hasn't been tested against measurement."], "structure": {"cell": {"a": 4.219, "c": 10.036}, "sites": [["Y", "2g", 0, 0.5, 0.2517], ["Ni", "1a", 0, 0, 0], ["Ni", "1b", 0.5, 0.5, 0], ["Ni", "2g", 0, 0.5, 0.6234], ["Cu", "1c", 0.5, 0.5, 0.5], ["Sb", "1d", 0, 0, 0.5], ["Sb", "2g", 0, 0.5, 0.8651]], "relaxed_in": "r²SCAN", "starting_structure": "a guess, made by putting other elements into a known structure and scaling its cell"}, "values": {"unscreened_plasma_energy_of_free_electrons_eV": 3.64, "least_unscreened_plasma_energy_over_polarisations_eV": 2.64, "polarisation_of_plasmon_and_onset": "across c", "lowest_plasmon_eV": 15.56, "interband_onset_eV": null, "reflectance_percent": {"450 nm": 39, "550 nm": 40, "633 nm": 45, "650 nm": 46}, "permittivity_at_633_nm": {"ε1": 0.1, "ε2": 12}, "interband_ε2": {"0.5 eV": 74, "0.75 eV": 41, "1 eV": 26, "1.25 eV": 22, "1.5 eV": 17, "2 eV": 11, "3 eV": 10, "5 eV": 7.5}, "colour_CIELAB": {"L*": 70, "a*": 2, "b*": 2, "C*": 3}, "sunlight_absorbed_by_an_opaque_piece_percent": 47, "daylight_through_a_10_nm_film_percent": 38, "width_of_hyperbolic_range_eV": 0.0, "absorption_of_a_small_sphere_in_water_um2_per_um3": {"400 to 700 nm": 19, "700 to 1350 nm": 7.5}, "mean_interband_ε2_from_800_to_2500_nm": 32}, "ground_state": {"method": "r²SCAN", "program": "dft", "energy_above_hull_meV_per_atom": 50, "magnetic_order": "none"}, "notes_on_the_results": {"notes": ["The free electrons' plasma energy is 3.64 eV (4.0 across c and 2.6 along c). The plasmon is given for light polarised across c, where the crystal conducts best. That polarisation's ε₁ first rises through zero at 1.78 eV, but with an ε₂ of 13 that is too damped to count as a plasmon. The lowest zero that is sharp, or has little loss, is the plasmon at 15.56 eV.", "For light polarised across c, the ε₂ of the transitions between bands is already over 1 at 0.3 eV, the lowest energy that is looked at, so no onset is given. A clear window, in which it stays under 1 just above the plasmon, is looked for only where the plasmon lies under 5 eV.", "At 633 nm, by axis, ε is 1.1 + 12i across c and −2.0 + 10i along c. Depending on the polarisation, it reflects 44% across c and 47% along c, a contrast of 3 points.", "The absorption of a small sphere of it in water has no strong, clear peak between 0.5 and 5 eV, but rises to 53 μm² per μm³ by 5 eV. The sphere's plasmon needs ε₁ near −3.5 and a small ε₂.", "From 1.78 eV to 2.33 eV, ε₁ is negative for one polarisation and positive for another, and that is the widest of several such stretches. But to count as hyperbolic it has to be larger in size than ε₂ in both, and no such range is 0.05 eV wide. Within that stretch it comes nearest at 2.05 eV, where ε is 1.1 + 12i across c and −1.0 + 11i along c."]}, "run_times": {"this_property": ["r²SCAN single point with independent-particle optics (10 atoms, 300 k-points, 75-point k-mesh for the optics, 165 bands, k·p interpolation between the k-points): 89 s on 4 vCPUs (Intel Xeon)."]}}